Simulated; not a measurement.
{"formula": "CrFe", "space_group": "Cmme", "property": "altermagnetism and spin splitting", "method": {"name": "r²SCAN", "program": "dft", "known_error": "Its classing of a given order agreed with a second analysis for all 137 antiferromagnets in our tests, so it is as sure as the calculated order and structure."}, "notes": ["The remaining notes are on the crystal's structure and ground state.", "r²SCAN puts the magnetic metals Cr, Fe and Co too low in energy beside many of their compounds, so one that has been made can seem unstable, most of all where that element is among its competing phases.", "r²SCAN can give a metal moments that are too large, or that the real one lacks, and can choose the wrong order."], "caution": "The crystal's structure or ground state is in some doubt; see the notes after the results.", "structure": {"cell": {"a": 2.864, "b": 3.963, "c": 8.035}, "sites": [["Cr", "4g", 0, 0.25, 0.1229], ["Fe", "4g", 0, 0.25, 0.6252]], "relaxed_in": "r²SCAN", "starting_structure": "a calculated one from the Alexandria database"}, "values": {"is_altermagnet": false, "largest_spin_moment_within_a_sphere_μB": 2.58}, "ground_state": {"method": "r²SCAN", "program": "dft", "energy_above_hull_meV_per_atom": 192, "magnetic_order": "antiferromagnetic", "kind_of_order_is_decided_in_this_method": false}, "notes_on_the_results": {"notes": ["In the calculated order, spins are parallel out to 6.11 Å, and opposed in 1/3 of the Fe–Fe pairs at 6.18 Å and in none at 6.28 Å. The real crystal's pattern can be another.", "It isn't an altermagnet, since a translation takes one spin's atoms to the other's, which makes the two spins' bands the same at every k-point. None of the orders that were searched is one.", "The remaining notes are on the crystal's structure and ground state.", "The magnetic order is undecided, since the lowest states are too close to rank with confidence."]}}